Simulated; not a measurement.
{"subject": "a clean grain boundary", "material": "Ta (bcc)", "boundary": "Σ51 (1 1 10)[1-10] symmetric tilt boundary", "method": "Plane-wave PAW DFT in our DFT code, at 0 K, without vibrations or spin–orbit coupling. The cell is a periodic bicrystal of 82 atoms, with two equivalent boundaries about 13 Å apart. r²SCAN relaxed its atoms (to 0.01 eV/Å, from a shaken start in place of the program's test for saddles) and its third vector, with the other two held at r²SCAN's bulk lattice. The boundary's energy is the bicrystal's excess over the perfect crystal, on the same k-points in the plane. The work of separation is the energy to part one boundary into two faces in the same repeat, so it has no plastic work and no larger reconstruction. The faces are as the cut leaves them, and may keep part of the boundary. r²SCAN relaxed the faces on a coarser mesh, and their energy is on the bicrystal's. The values in PBEsol and RPBE are single points on r²SCAN's structures, scaled evenly to each method's own bulk volume. The bicrystal's mesh has 60 k-points, a Gaussian smearing of 0.15 eV is extrapolated to none, and the smooth cutoff's middle is 450 eV in r²SCAN, 450 eV in PBEsol and 450 eV in RPBE. The search for lower electronic states was on for these energies.", "search": "Potentials only proposed the structures. 3,412 trials, many with annealing, varied the grains' slide and the boundary's number of atoms, in repeats of up to 2 coincidence cells. Most ran on the learned potential NEP89, and the learned potential PET-MAD ranked the best. The first two searches, which were independent, ended on the same energy. r²SCAN relaxed 5 candidates, and this is the lowest that ended soundly, or the simplest within 0.003 J/m² plus 0.7% of it. The cut is the weakest that the potential found among 73 flat and wavy ones, with the two weakest compared in r²SCAN.", "lab_check": "This sort missed its lab check, of clean boundaries in metals. The median of three of our higher-energy boundaries stood for a polycrystal. The energies were measured hot, and ours are at 0 K. Works of separation are unchecked.", "our_tests": "These are of samples from all our crystals. Of 62 boundaries searched again, about three times as long and from other seeds, 4 fell by 3 to 5% in energy and no other by over 1%. In 30, grains 1.7 times as thick changed the energy by 1.3% on average (at most 6.5%), and the excess volume by 0.03 Å (10% of its mean). Relaxing 13 again, with no symmetry and the program's own tolerances and test for saddles, left 12 within 0.5%, while one grain of the other transformed. On six, VASP's r²SCAN was within 3% of our DFT code's in the work of separation, and in the energy within 4%, or 0.003 J/m² for a twin of 0.02.", "geometry": {"relation": "The upper grain is the lower one turned by 180° about the boundary's normal.", "disorientation_deg": 16.1, "lower_grain's_directions": {"x": "[1-10]", "y": "[55-1]"}, "r²SCAN_lattice_constants_A": [3.305, 3.305, 3.305], "in_series": ["symmetric tilt about [1-10], at 16.1° (the tilt angle, which is 0° on (001))"]}, "boundary_energy_J_m2": {"r²SCAN": 1.097, "PBEsol": 1.131, "RPBE": 1.036}, "work_of_separation_J_m2": {"r²SCAN": 4.55, "PBEsol": 4.7, "RPBE": 3.89}, "agreement": "The methods agree on the sign of the boundary's energy, and span 9% of r²SCAN's value. The methods agree on the sign of the work of separation, and span 18% of r²SCAN's value.", "r²SCAN_plain_faces": {"about": "r²SCAN relaxed the perfect crystal's slab, 14 Å thick or more and in its smallest repeat, at the flat cut on this plane that the potential found weakest. Where the grains' planes differ, it's the mean of their two slabs. The work to those faces is the work of that cleaving less the boundary's energy.", "work_of_cleaving_the_perfect_crystal_J_m2": 5.64, "work_of_separation_to_those_faces_J_m2": 4.54}, "r²SCAN_form": {"about": "A bond joins atoms within 3.99 Å. An atom is disturbed if its nearest shells, of twelve or more atoms, lie, as a root mean square, over a tenth of the shortest bond from their places in either grain. A hole's radius is the distance from its middle to the nearest nucleus. Counts are for one boundary.", "excess_volume_A3_per_A2": 0.06, "repeat_in_coincidence_cells": 1, "repeat's_area_A2": 55.2, "the_boundary's_plane_is": "no mirror or glide plane", "disturbed_atoms_per_nm2": 30.8, "net_bonds_missing_per_nm2": 0.0, "bonds_cut_in_separation_per_nm2": 59.8, "shortest_distances_A": {"bicrystal": {"Ta–Ta": 2.59}, "bulk": {"Ta–Ta": 2.86}}, "roomiest_hole's_radius_A": {"bicrystal": 2.06, "bulk": 1.85}}, "r²SCAN_sites": {"about": "The 12 most disturbed of the boundary's unlike sites, and then the bulk's.", "columns": ["element", "height_over_the_boundary_A", "in_each_repeat", "bonds", "shortest_bond_A", "mean_bond_A", "voronoi_volume_A3", "bader_charge_e"], "rows": [["Ta", 0.0, 1, 12, 2.6, 2.93, 17.0, -0.17], ["Ta", 0.77, 2, 13, 2.59, 3.03, 17.6, -0.13], ["Ta", 0.0, 1, 14, 2.78, 3.12, 19.3, 0.03], ["Ta", 0.91, 2, 15, 2.72, 3.16, 18.9, 0.06], ["Ta", 1.5, 2, 14, 2.6, 3.07, 17.6, -0.08], ["Ta", 1.8, 2, 15, 2.78, 3.17, 19.0, 0.02], ["Ta", 0.0, 1, 14, 2.75, 3.05, 18.0, 0.05], ["Ta", 2.33, 2, 14, 2.61, 3.07, 18.1, 0.0], ["Ta", 2.65, 2, 14, 2.73, 3.09, 18.4, -0.01], ["Ta", 3.05, 2, 14, 2.68, 3.05, 17.9, 0.03], ["Ta", 1.69, 2, 14, 2.75, 3.05, 18.0, 0.01], ["Ta", 3.56, 2, 14, 2.79, 3.08, 18.3, 0.01], ["Ta", "bulk", null, 14, 2.86, 3.05, 18.0, 0.0]]}, "r²SCAN_other_forms": [{"repeat_in_coincidence_cells": 1, "boundary_energy_J_m2": 1.14, "excess_volume_A3_per_A2": 0.04}, {"repeat_in_coincidence_cells": 1, "boundary_energy_J_m2": 1.159, "excess_volume_A3_per_A2": 0.11}], "r²SCAN_structure": {"about": "The relaxed bicrystal, in Cartesian Å. One boundary lies at z = 13.48, and the other at about 0.", "cell": [[4.674, 0.0, 0.0], [0.0, 11.801, 0.0], [0.0, 0.0, 26.957]], "atoms": ["Ta 3.51 7.80 0.00", "Ta 1.17 5.54 0.00", "Ta 3.51 3.27 0.00", "Ta 0.13 10.28 0.77", "Ta 2.50 0.73 0.91", "Ta 0.95 3.12 1.50", "Ta 3.34 5.46 1.69", "Ta 0.94 7.73 1.80", "Ta 2.73 10.03 2.33", "Ta 0.39 0.57 2.65", "Ta 3.12 2.88 3.05", "Ta 0.87 5.26 3.33", "Ta 3.14 7.52 3.56", "Ta 0.56 9.81 3.93", "Ta 2.87 0.35 4.30", "Ta 0.70 2.66 4.64", "Ta 3.11 5.01 4.95", "Ta 0.74 7.29 5.24", "Ta 2.98 9.59 5.56", "Ta 0.61 0.12 5.93", "Ta 3.01 2.43 6.27", "Ta 0.73 4.76 6.59", "Ta 3.06 7.04 6.89", "Ta 0.67 9.37 7.21", "Ta 2.94 11.69 7.55", "Ta 0.64 2.21 7.92", "Ta 3.08 4.51 8.24", "Ta 0.77 6.79 8.53", "Ta 3.04 9.14 8.84", "Ta 0.53 11.46 9.18", "Ta 2.90 1.99 9.55", "Ta 0.80 4.28 9.92", "Ta 3.21 6.54 10.15", "Ta 0.78 8.92 10.43", "Ta 2.73 11.23 10.83", "Ta 0.39 1.77 11.15", "Ta 3.28 4.07 11.68", "Ta 1.01 6.34 11.79", "Ta 3.29 8.68 11.98", "Ta 0.16 11.07 12.57", "Ta 2.46 1.52 12.71", "Ta 1.17 4.00 13.48", "Ta 3.51 6.26 13.48", "Ta 1.17 8.53 13.48", "Ta 4.55 1.52 14.24", "Ta 2.18 11.07 14.39", "Ta 3.72 8.68 14.98", "Ta 1.33 6.34 15.17", "Ta 3.73 4.07 15.28", "Ta 1.95 1.77 15.80", "Ta 4.28 11.23 16.13", "Ta 1.56 8.92 16.53", "Ta 3.80 6.54 16.81", "Ta 1.54 4.28 17.04", "Ta 4.11 1.99 17.41", "Ta 1.80 11.46 17.78", "Ta 3.97 9.14 18.12", "Ta 1.57 6.79 18.43", "Ta 3.93 4.51 18.72", "Ta 1.70 2.21 19.04", "Ta 4.07 11.69 19.40", "Ta 1.67 9.37 19.75", "Ta 3.95 7.04 20.07", "Ta 1.61 4.76 20.37", "Ta 4.00 2.43 20.68", "Ta 1.73 0.12 21.03", "Ta 4.03 9.59 21.39", "Ta 1.60 7.29 21.72", "Ta 3.91 5.01 22.00", "Ta 1.63 2.66 22.31", "Ta 4.14 0.35 22.66", "Ta 1.77 9.81 23.03", "Ta 3.87 7.52 23.40", "Ta 1.46 5.26 23.63", "Ta 3.90 2.88 23.91", "Ta 1.94 0.57 24.31", "Ta 4.28 10.03 24.63", "Ta 1.39 7.73 25.16", "Ta 3.67 5.46 25.27", "Ta 1.39 3.12 25.46", "Ta 4.51 0.73 26.04", "Ta 2.21 10.28 26.19"]}, "notes_on_the_results": {"doubts": ["In r²SCAN the cleaved cell is spin-polarised."]}, "run_times": ["search for the boundary's low forms, on the learned potential NEP89 (in LAMMPS) and the learned potential PET-MAD, 2 runs: 343 to 735 s each on 16 vCPUs (AMD EPYC, Intel Xeon).", "r²SCAN relaxation of the bulk, in our DFT code (1 atoms): 16 s on 16 vCPUs (AMD EPYC).", "r²SCAN relaxation of one form of the boundary, with single points of it and of the perfect crystal, in our DFT code, 3 runs (74 to 82 atoms): 388 to 592 s each on 16 vCPUs (AMD EPYC, Intel Xeon).", "r²SCAN relaxation of one form of the boundary, with single points of it and of the perfect crystal, in our DFT code (150 atoms): 1,021 s on 32 vCPUs (AMD EPYC).", "r²SCAN relaxation of one form of the boundary, with single points of it and of the perfect crystal, in our DFT code (74 atoms): 23 s on one H100.", "r²SCAN single points of the bicrystal and the perfect crystal, in our DFT code, 3 runs (74 to 82 atoms): 92 to 95 s each on one H100.", "search for the weakest cut, on the learned potential PET-MAD (82 atoms): 39 s on 16 vCPUs (Intel Xeon).", "r²SCAN relaxation and single point of the cleaved cell, in our DFT code, 3 runs (43 to 82 atoms): 65 to 168 s each on one H100.", "PBEsol relaxation of the bulk, in our DFT code (1 atoms): 15 s on 16 vCPUs (AMD EPYC).", "PBEsol single points of the bicrystal and the perfect crystal, in our DFT code (82 atoms): 63 s on one H100.", "PBEsol single point of the cleaved cell, in our DFT code (82 atoms): 45 s on one H100.", "RPBE relaxation of the bulk, in our DFT code (1 atoms): 19 s on 16 vCPUs (AMD EPYC).", "RPBE single points of the bicrystal and the perfect crystal, in our DFT code (82 atoms): 53 s on one H100.", "RPBE single point of the cleaved cell, in our DFT code (82 atoms): 42 s on one H100.", "search for the perfect crystal's weakest flat cut, on the learned potential PET-MAD (43 atoms): 27 s on 8 vCPUs (Intel Xeon)."]}